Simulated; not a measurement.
{"material": "amorphous SiO₂/largely crystalline HfO₂ with an oxide layer of 75% Ce and 25% Al", "family": "dipole layers between amorphous silica and largely crystalline hafnia", "design": {"dopant": "Al", "codopant": "Ce", "share": 75}, "added_cations_1e14_per_cm2": {"Al": 1.81, "Ce": 5.44}, "method": "Learned potentials made this structure. NEP89 quenched the two films, and PET-MAD relaxed them, and then, with every mass set to 25 u, melted the middle of the stack at 5000 K, held it at 3200 K for 4.5 ps, cooled it to 1400 K in 9 ps and then to 100 K, and relaxed it. r²SCAN at 500 eV (PAW, Γ point, dipole correction) then relaxed it for up to 12 steps, towards 0.12 eV/Å. Atoms tagged 0 stayed where the potentials put them, and those tagged 2 moved as one body. The undoped stacks' and crystalline oxides' values were calculated beforehand in the DFT code, with the same PAW files. A threshold shift is the vacuum step of a blank, which is the same stack with a layer of HfO₂, less this stack's.", "check_against_measurements": "This method missed its check: for six elements, differences between mean shifts were 0.32 V off, where 0.25 was allowed and predicting no change gives 0.44. That supports a large change's direction, and not its size. The other quantities are unchecked. Measured with Al alone, in other stacks: +40 mV for each 10¹⁴/cm² (Suarez-Segovia et al., IEEE Electron Device Letters), and +0.12 V for 0.56 nm of its oxide (Zheng et al., IEEE Transactions on Electron Devices, 2022). No measured shift was compared for Ce.", "limits": "There is no silicon channel, gate metal or fixed charge, and the layer was put at the interface by hand. The potentials have no explicit long-range electrostatics. PET-MAD's energies favour large dipoles more than r²SCAN's do, so it probably exaggerates differences between layers. The slab's free faces can set its gap. The melt's height is fixed by an assumed volume for each oxide, which the added thickness mostly repeats.", "note": "This is one small glass. Its step scatters from glass to glass by 0.6 to 1.2 V, depending on the layer, so only the mean of many is a prediction. A state's shares are as the DFT code divides it among the atoms, and another division would give other shares.", "zero_of_the_shifts": "The blank only adds HfO₂ to HfO₂, which should shift nothing, yet its vacuum step lies 0.26 ± 0.05 V from that of the stack with no layer, for an unknown cause. So the zero of these shifts is unsure by about that much, and those from the blank were mostly more negative than the measured ones.", "threshold_shift_of_all_cells_V": {"mean": -0.369, "standard_error": 0.062, "cells": 121, "mean_from_the_stack_with_no_layer": -0.102}, "r2SCAN": {"vacuum_step_hafnia_less_silica_eV": -1.453, "slab_gap_eV": 1.257, "highest_filled_state_shares": {"Si": 0.0, "O": 0.93, "Hf": 0.04, "Ce": 0.02, "Al": 0.0}, "lowest_empty_state_shares": {"Si": 0.0, "O": 0.05, "Hf": 0.01, "Ce": 0.94, "Al": 0.0}, "threshold_shift_V": 0.206, "largest_force_left_eV_per_angstrom": 0.105, "dopants": {"Al": {"effective_coordination_number": 4.94, "oxygen_bond_angstrom": 1.843, "share_of_its_oxygens_on_Si": 0.1, "share_of_its_oxygens_on_Hf": 0.9}, "Ce": {"effective_coordination_number": 4.71, "oxygen_bond_angstrom": 2.198, "share_of_its_oxygens_on_Si": 0.38, "share_of_its_oxygens_on_Hf": 0.62}}, "Si_O_Si_bridges": 42, "oxygens_on_one_Si": 12, "O_O_bonds": 0}, "structure_from_the_learned_potentials": {"cell_angstrom": [10.5, 10.5, 29.0], "elements": "Si O O O O O O Si O Si O O Si O Si Si O O O O O O O Si O Si Si Si O Si O O Si O Si O O O Si Si O O O O O O Si Si O O O O O O Si Si O O O O O Si Si O O O O Si O Si O Si Hf O O Hf O O Hf Hf Hf O O Hf O O Hf O O O O O O Hf Hf O O Hf O O O O O O O O Hf O O Hf O O Hf Hf O O Hf O O O O O O Hf O Hf O O O Hf O O O Hf Hf Hf Hf O O O O O Hf Hf Ce Ce O O Ce Al O O O O Ce O Ce O O O Ce O O Al O O O", "tags": "11101010101011101001100101010110001111101001011000011100110100110100000121111222111222112121221211121112111222122122121122212111121221212121222211111111111111111111111", "positions_angstrom": [[8.68, 3.617, 11.43], [9.123, 10.018, 11.247], [2.261, 4.91, 10.962], [4.388, 4.452, 6.021], [4.181, 1.458, 14.493], [7.135, 4.186, 5.954], [4.106, 5.699, 12.8], [8.097, 5.47, 6.33], [8.434, 2.031, 11.493], [2.338, 1.19, 5.765], [6.292, 0.99, 9.762], [5.652, 2.505, 7.398], [5.568, 7.397, 9.604], [6.972, 6.574, 9.803], [6.696, 8.952, 16.04], [0.326, 8.301, 8.39], [8.165, 7.638, 11.9], [5.387, 7.601, 7.999], [7.51, 8.94, 6.932], [8.119, 8.295, 15.485], [4.423, 3.042, 17.418], [2.685, 3.723, 7.733], [7.8, 0.941, 7.523], [1.318, 3.575, 10.93], [9.202, 10.196, 5.377], [5.749, 10.402, 10.88], [0.176, 9.542, 5.708], [3.367, 6.082, 11.43], [9.549, 5.746, 5.629], [3.68, 1.885, 11.068], [1.371, 1.672, 14.924], [5.148, 8.707, 5.737], [6.307, 1.23, 8.17], [0.181, 9.492, 7.322], [1.57, 8.525, 11.048], [3.959, 5.872, 16.958], [9.479, 8.228, 9.361], [4.396, 6.447, 10.202], [7.356, 5.192, 9.052], [5.132, 10.328, 5.993], [7.89, 4.424, 12.587], [1.743, 5.409, 5.793], [5.978, 4.854, 8.235], [2.669, 7.535, 11.672], [0.517, 6.892, 7.6], [3.463, 1.882, 9.458], [9.663, 8.947, 15.857], [0.481, 6.482, 6.026], [0.49, 7.967, 5.24], [2.345, 2.781, 5.308], [3.814, 0.568, 5.448], [5.677, 8.866, 10.341], [1.579, 8.516, 9.406], [10.329, 3.838, 11.53], [2.765, 4.144, 6.163], [6.256, 7.944, 6.668], [7.988, 4.099, 10.044], [9.082, 0.693, 13.625], [8.501, 5.274, 7.905], [4.272, 0.392, 11.382], [6.557, 0.323, 5.33], [7.849, 10.387, 6.261], [8.325, 0.579, 12.192], [0.178, 7.888, 11.603], [1.267, 0.123, 5.136], [1.081, 2.864, 9.472], [5.297, 0.058, 7.619], [2.272, 2.344, 8.479], [1.971, 1.234, 7.349], [5.749, 4.013, 6.844], [7.004, 6.656, 6.05], [9.262, 8.406, 10.996], [10.039, 2.205, 23.429], [7.242, 2.294, 17.998], [4.746, 2.957, 11.584], [0.576, 5.727, 19.751], [7.113, 0.481, 20.221], [3.641, 3.954, 23.856], [2.199, 7.453, 22.334], [4.79, 5.702, 23.422], [0.802, 2.046, 19.694], [10.177, 7.866, 16.938], [4.124, 6.176, 19.31], [10.038, 5.704, 23.438], [6.039, 5.703, 21.837], [6.081, 0.452, 23.803], [8.452, 3.885, 18.384], [1.976, 4.102, 20.089], [8.89, 7.456, 23.864], [0.271, 8.96, 14.679], [8.893, 0.461, 23.864], [1.848, 9.325, 18.245], [8.891, 3.953, 23.859], [4.788, 9.2, 23.428], [0.612, 9.277, 19.776], [0.789, 9.198, 21.852], [3.799, 4.084, 14.912], [4.083, 6.145, 15.038], [10.118, 0.478, 19.486], [0.832, 3.956, 23.802], [5.486, 8.177, 15.279], [1.678, 5.952, 18.112], [9.69, 5.576, 18.141], [3.317, 9.201, 22.04], [9.836, 7.597, 19.804], [10.005, 3.624, 19.627], [3.028, 7.544, 18.13], [8.568, 2.206, 22.04], [0.833, 0.454, 23.802], [7.454, 7.455, 22.33], [4.233, 8.846, 18.988], [3.641, 7.452, 23.854], [10.04, 9.204, 23.439], [5.894, 5.541, 19.801], [8.568, 9.207, 22.053], [3.313, 5.703, 22.039], [4.271, 10.06, 15.185], [0.796, 2.204, 21.846], [7.288, 3.914, 20.208], [2.097, 0.349, 20.274], [0.787, 5.707, 21.85], [3.32, 2.202, 22.045], [6.082, 3.959, 23.802], [5.972, 2.178, 19.576], [3.642, 0.451, 23.858], [5.955, 9.412, 19.676], [4.77, 3.819, 19.813], [2.148, 1.839, 18.236], [9.483, 5.848, 14.744], [7.456, 0.456, 22.336], [1.863, 7.427, 20.187], [8.566, 5.706, 22.049], [6.081, 7.449, 23.798], [3.306, 4.388, 18.384], [7.452, 3.956, 22.33], [3.119, 2.329, 16.098], [4.788, 2.203, 23.435], [6.388, 10.474, 15.618], [6.042, 2.209, 21.852], [6.909, 7.506, 20.094], [0.832, 7.455, 23.812], [6.042, 9.199, 21.845], [2.203, 3.952, 22.33], [2.205, 0.452, 22.331], [1.056, 0.536, 13.363], [0.431, 5.21, 16.096], [1.892, 3.879, 16.735], [3.6, 0.366, 16.808], [7.821, 6.366, 13.619], [3.073, 0.231, 18.591], [6.765, 8.888, 17.699], [2.183, 2.35, 11.74], [6.05, 5.569, 14.508], [9.293, 10.377, 16.466], [8.18, 1.626, 15.817], [1.972, 6.448, 14.753], [5.346, 3.511, 13.571], [7.113, 5.518, 18.159], [1.601, 10.05, 11.563], [6.958, 2.603, 14.584], [8.415, 7.326, 18.24], [6.757, 0.083, 12.155], [3.119, 8.233, 16.152], [1.876, 8.203, 14.882], [9.306, 3.396, 16.6], [2.723, 9.506, 14.001], [4.707, 0.683, 19.324]]}, "structure_after_r2SCAN": {"cell_angstrom": [10.5, 10.5, 29.0], "elements": "Si O O O O O O Si O Si O O Si O Si Si O O O O O O O Si O Si Si Si O Si O O Si O Si O O O Si Si O O O O O O Si Si O O O O O O Si Si O O O O O Si Si O O O O Si O Si O Si Hf O O Hf O O Hf Hf Hf O O Hf O O Hf O O O O O O Hf Hf O O Hf O O O O O O O O Hf O O Hf O O Hf Hf O O Hf O O O O O O Hf O Hf O O O Hf O O O Hf Hf Hf Hf O O O O O Hf Hf Ce Ce O O Ce Al O O O O Ce O Ce O O O Ce O O Al O O O", "tags": "11101010101011101001100101010110001111101001011000011100110100110100000121111222111222112121221211121112111222122122121122212111121221212121222211111111111111111111111", "positions_angstrom": [[8.741, 3.637, 11.404], [9.124, 10.058, 11.119], [2.306, 4.93, 10.963], [4.388, 4.452, 6.021], [4.422, 1.473, 14.35], [7.135, 4.186, 5.954], [4.251, 5.765, 12.716], [8.097, 5.47, 6.33], [8.46, 2.062, 11.518], [2.338, 1.19, 5.765], [6.332, 0.992, 9.761], [5.652, 2.505, 7.398], [5.593, 7.411, 9.595], [6.983, 6.567, 9.805], [6.995, 8.986, 15.876], [0.326, 8.301, 8.39], [8.198, 7.688, 11.878], [5.387, 7.601, 7.999], [7.51, 8.94, 6.932], [8.427, 8.341, 15.341], [4.7, 3.023, 17.21], [2.685, 3.723, 7.733], [7.8, 0.941, 7.523], [1.378, 3.59, 10.923], [9.202, 10.196, 5.377], [5.803, 10.412, 10.88], [0.176, 9.542, 5.708], [3.414, 6.108, 11.394], [9.549, 5.746, 5.629], [3.757, 1.916, 11.026], [1.559, 1.747, 14.809], [5.148, 8.707, 5.737], [6.307, 1.23, 8.17], [0.181, 9.492, 7.322], [1.609, 8.539, 11.005], [4.278, 5.859, 16.793], [9.486, 8.203, 9.344], [4.393, 6.483, 10.149], [7.36, 5.184, 9.05], [5.132, 10.328, 5.993], [7.997, 4.495, 12.547], [1.743, 5.409, 5.793], [5.978, 4.854, 8.235], [2.679, 7.54, 11.667], [0.517, 6.892, 7.6], [3.481, 1.867, 9.432], [9.964, 8.97, 15.726], [0.481, 6.482, 6.026], [0.49, 7.967, 5.24], [2.345, 2.781, 5.308], [3.814, 0.568, 5.448], [5.719, 8.873, 10.353], [1.602, 8.492, 9.376], [10.389, 3.846, 11.529], [2.765, 4.144, 6.163], [6.256, 7.944, 6.668], [8.022, 4.09, 10.026], [9.23, 0.62, 13.538], [8.501, 5.274, 7.905], [4.337, 0.427, 11.386], [6.557, 0.323, 5.33], [7.849, 10.387, 6.261], [8.394, 0.579, 12.146], [0.203, 7.974, 11.594], [1.267, 0.123, 5.136], [1.096, 2.865, 9.484], [5.297, 0.058, 7.619], [2.272, 2.344, 8.479], [1.971, 1.234, 7.349], [5.749, 4.013, 6.844], [7.004, 6.656, 6.05], [9.285, 8.442, 10.958], [10.417, 2.176, 23.224], [7.59, 2.293, 17.81], [4.825, 2.999, 11.496], [0.939, 5.705, 19.552], [7.464, 0.44, 20.004], [4.019, 3.924, 23.651], [2.577, 7.423, 22.129], [5.168, 5.672, 23.217], [1.167, 1.984, 19.482], [10.495, 7.866, 16.775], [4.52, 6.231, 19.126], [10.415, 5.675, 23.233], [6.417, 5.674, 21.632], [6.459, 0.422, 23.598], [8.81, 3.878, 18.196], [2.353, 4.076, 19.878], [9.268, 7.426, 23.659], [0.535, 8.979, 14.521], [9.271, 0.432, 23.659], [2.142, 9.256, 18.005], [9.268, 3.923, 23.654], [5.166, 9.17, 23.223], [0.967, 9.234, 19.584], [1.167, 9.168, 21.647], [3.908, 4.079, 14.759], [4.27, 6.138, 14.867], [10.468, 0.434, 19.341], [1.21, 3.926, 23.597], [5.844, 8.199, 15.041], [2.007, 5.985, 17.912], [10.034, 5.563, 17.975], [3.695, 9.172, 21.835], [10.184, 7.561, 19.624], [10.386, 3.564, 19.39], [3.378, 7.524, 17.928], [8.946, 2.176, 21.835], [1.211, 0.425, 23.597], [7.832, 7.425, 22.126], [4.504, 8.938, 18.773], [4.019, 7.423, 23.65], [10.418, 9.174, 23.234], [6.265, 5.542, 19.605], [8.946, 9.177, 21.848], [3.691, 5.673, 21.834], [4.569, 10.049, 14.965], [1.174, 2.174, 21.642], [7.672, 3.911, 20.007], [2.472, 0.285, 20.066], [1.165, 5.678, 21.645], [3.698, 2.172, 21.84], [6.46, 3.93, 23.598], [6.338, 2.161, 19.401], [4.02, 0.421, 23.654], [6.272, 9.409, 19.492], [5.152, 3.826, 19.589], [2.451, 1.674, 17.994], [9.641, 5.875, 14.731], [7.833, 0.426, 22.131], [2.238, 7.407, 19.991], [8.944, 5.676, 21.844], [6.459, 7.42, 23.593], [3.674, 4.408, 18.2], [7.83, 3.926, 22.125], [3.318, 2.264, 16.009], [5.166, 2.173, 23.23], [6.682, 10.512, 15.489], [6.42, 2.18, 21.647], [7.276, 7.492, 19.883], [1.209, 7.425, 23.607], [6.42, 9.169, 21.64], [2.581, 3.923, 22.125], [2.582, 0.422, 22.126], [1.237, 0.543, 13.285], [0.721, 5.155, 15.924], [2.149, 3.832, 16.722], [3.935, 0.283, 16.614], [7.962, 6.401, 13.612], [3.445, 0.108, 18.405], [7.046, 8.857, 17.522], [2.267, 2.38, 11.722], [6.205, 5.511, 14.438], [9.621, 10.389, 16.356], [8.46, 1.632, 15.668], [2.139, 6.45, 14.605], [5.517, 3.457, 13.501], [7.467, 5.51, 17.948], [1.702, 10.081, 11.461], [7.205, 2.607, 14.454], [8.75, 7.314, 18.053], [6.815, 0.089, 12.165], [3.46, 8.159, 15.89], [2.131, 8.212, 14.702], [9.632, 3.411, 16.398], [2.938, 9.559, 13.855], [5.061, 0.702, 19.134]]}, "run_times": ["melt and quench of 2 cells with the learned potential PET-MAD, 64 runs (167 atoms): 2,063 to 5,557 s each on 4 vCPUs (AMD EPYC, Intel Xeon).", "r²SCAN relaxation, 128 runs (167 atoms): 404 to 10,695 s each on 16 vCPUs (AMD EPYC, Intel Xeon).", "HSE06 single point, 3 runs (167 atoms): 471 to 1,102 s each on 16 vCPUs (AMD EPYC, Intel Xeon)."]}